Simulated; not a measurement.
{"property": "adsorption energy beyond DFT", "adsorbate": "Hacac", "adsorbate_name": "acetylacetone (enol)", "adsorbate_formula": "C5H8O2", "surface": "bare monoclinic HfO₂(-111)", "series": ["Adsorption of the β-diketones on bare monoclinic HfO₂(-111), changing the end groups", "Adsorption of Hacac on bare oxides, changing the oxide", "Adsorption of Hacac on bare HfO₂, changing its form and face", "Adsorption of Hacac on monoclinic HfO₂(-111), changing how the surface is ended"], "definition": "The energy of the slab with one adsorbate, less those of the relaxed clean slab and the free adsorbate, so that a negative one means binding. It has no zero-point, thermal or spin–orbit term.", "slab": "The slab was cut from the bulk crystal, with 3 trilayers, of which the lowest is held. Its back is bare and relaxed. Its cell has 72 O and 36 Hf, and one adsorbate on one side, which is 0.76 per nm².", "structures": "A value beyond DFT is from single points on r²SCAN+rVV10's lattice and structures, and not at its own minimum. The structure with the adsorbate is the lowest found in which it stays whole, from poses that learned potentials proposed. 2 of its O are each bonded to 1 Hf of the surface; 1 of its C is bonded to 1 O of the surface; 1 of its C is bonded to 1 Hf of the surface. Within the adsorbate 1 O–H bond opened and 1 O–H bond formed.", "methods": {"RPA": "Exact exchange and the RPA's correlation on PBEsol's orbitals, with PAW, cutoffs of 570 eV for the orbitals and 200 eV for the response, and the DFT code's own corrections for that cutoff and for the mesh. It takes the whole slab, without spin, in a cell 24 Å high, with the Γ point, and the free adsorbate in a box. rSE adds renormalised single excitations.", "the functionals": "Plane-wave PAW DFT, with a dipole correction and Gaussian smearing of 0.01 eV, extrapolated to none. r²SCAN+rVV10 relaxed the slabs at a cutoff of 570 eV with the Γ point. rev-vdW-DF2, RPBE-D3, HSE06-D3 and ωB97M-V are self-consistent single points on those structures, at 510 eV (570 for ωB97M-V). D3 is the dftd3 library's, with zero damping for RPBE and Becke–Johnson damping for HSE06. The free adsorbate is in a box, at Γ, relaxed from a conformer that the learned potential OrbMol chose. The DFT code's cutoffs are the middle of a smooth edge, and its single points have its search for lower electronic states. The slab's runs have no spin, and that with the adsorbate was tested for a magnetic state."}, "known_errors": {"beyond DFT": "This sort of face and adsorbate is unchecked against measurements. Against 13 measured energies of small molecules on bare TiO₂, RPA+rSE erred by 0.23 eV (29%) on average, nearly all by binding too strongly, which missed our marks; RPA erred by 0.06 eV (8%) on average, which met our marks; r²SCAN+rVV10 erred by 0.14 eV (18%) in the same cases. rSE can overshoot in bonds to a metal with an empty d shell. In 76 adsorptions on covalent faces, mostly weak ones (with a median of 0.4 eV), correcting a cluster to CCSD(T) moved RPA+rSE by 0.03 eV (6%) on average, and the RPA alone lay 0.09 eV (17%) from the result. In tests of convergence alone, a finer mesh or a higher response cutoff moved the RPA by 0.01 eV (1%) on average.", "the functionals": "Against 25 measured energies of small molecules on bare MgO, TiO₂ and ZnO, r²SCAN+rVV10 passed our check. It missed them by 0.12 eV on average (20% of their mean), always binding too strongly, and changes between like cases by 0.08 eV (23%). The other methods' errors in the energies were 9% in rev-vdW-DF2, 17% in RPBE-D3, 24% in HSE06-D3 and 19% in ωB97M-V. In 76 adsorptions of molecules on silicon and, less often, its oxide and nitride, mostly weak ones, the mean differences from our values corrected to CCSD(T) were 8% (0.05 eV) for r²SCAN+rVV10, 10% for rev-vdW-DF2, 12% for ωB97M-V, 15% for RPBE-D3 and 17% for HSE06-D3. In 70 random cases, two searches that were at least as thorough as this one differed by over 0.05 eV in five (by up to 1.2 eV, or about 50%), and in a sixth only one of them found a minimum with the molecule whole. So a lower structure is missed in a few per cent or more. In 25 cases, 1.3 to 2 times the area moved the energy by 0.02 eV on average (1%), and 0.19 at most. In 27 cases on nine crystalline faces, a slab half as thick again moved it by 0.01 eV on average (1%) and 0.08 at most, but on rutile TiO₂(110) the thickness moved it by up to 0.3 eV (12%)."}, "notes": ["In r²SCAN+rVV10 the search also met a lower product of a reaction, so the whole adsorbate is at best metastable."], "adsorption_energy_eV": {"RPA+rSE": -2.24, "RPA": -2.04, "r²SCAN+rVV10": -2.18, "rev-vdW-DF2": -1.72, "RPBE-D3": -1.23, "HSE06-D3": -2.23, "ωB97M-V": -2.46}, "agreement": "All the methods agree on the sign.", "parts_of_RPA+rSE_eV": {"without_correlation": -0.6, "RPA_correlation": -1.44, "single_excitations": -0.2}, "structure": {"about": "In Å, from the slab's nearest atom, with z along the outward normal.", "cell_ang": [[11.87, 0.0, 0.0], [-4.945, 11.033, 0.0], [0.0, 0.0, 30.0]], "adsorbate": ["C 0.29 -0.02 2.36", "C -0.04 0.81 1.14", "O -1.46 1.16 1.19", "C 0.80 2.09 1.13", "C 0.28 3.36 1.29", "C 1.12 4.47 1.84", "O -0.97 3.66 1.01", "H -0.38 -0.88 2.39", "H 0.19 0.56 3.27", "H 1.32 -0.38 2.28", "H 1.81 1.95 1.51", "H 0.86 4.59 2.90", "H 2.18 4.25 1.79", "H 0.89 5.42 1.35", "H -1.53 2.17 1.23"], "nearest_atoms_of_the_slab": ["O 0.00 0.00 0.00", "Hf -1.67 4.10 -1.06", "Hf -1.85 0.73 -0.97", "O 0.48 7.16 -0.02", "O -2.95 2.55 -0.52", "O 3.40 2.47 -0.61", "Hf 1.44 2.87 -1.40", "O 0.35 4.66 -1.21", "O -0.56 2.28 -1.34", "Hf 1.55 6.33 -1.47", "O 2.74 -1.09 -0.46", "O 3.40 6.27 -0.47", "O -2.93 -1.18 -0.54", "O -2.28 6.26 -0.54", "Hf 0.97 -1.06 -1.56", "O 1.89 0.89 -1.97", "Hf 4.53 4.39 -0.93", "Hf 3.94 0.46 -1.18", "O -0.27 -2.63 -1.00", "O -0.83 -0.28 -2.44"]}, "run_times": ["the RPA on PBEsol's orbitals, in the DFT code (123 atoms): 83 s on one H200.", "the RPA on PBEsol's orbitals, in the DFT code (108 atoms): 78 s on one H100.", "the RPA on PBEsol's orbitals, for the free adsorbate, in the DFT code (15 atoms): 66 s on one H100."]}